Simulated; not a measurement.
{"formula": "Sc4RuAl", "space_group": "F-43m", "property": "Bader charges", "method": {"name": "r²SCAN, with Bader's analysis of an all-electron density by linearised augmented plane waves (LAPW), on the structure that was relaxed by PAW", "program": "The DFT code, after a first analysis in the DFT code", "known_error": "LAPW is used since a first analysis by PAW showed a very flat density between the atoms. There a small change of the density can create, remove or multiply the electrons outside the atoms, and the DFT code warns that even a small error or strain can change an atom's charge by over 1 e. We give no figure for LAPW's own error, and these values are for one functional, one volume and one k-mesh, and for its default basis. A larger basis can still change or remove a faint maximum."}, "notes": ["Sites are numbered by element in the order of the structure's list, and are given only where an element's atoms differ by 0.05 e or more.", "A Bader charge is not an oxidation state: in a salt it's usually smaller, and in an alloy it also counts how the atoms share the space.", "Our own script averages the atoms' charges, and gives any maximum of the density on a bond between two like atoms of a non-metal or metalloid to those atoms.", "Electrons between the atoms, as in an electride, count as an atom's unless the density has a maximum there."], "structure": {"cell": {"a": 12.566}, "sites": [["Sc", "16e", 0.1041, 0.1041, 0.1041], ["Sc", "24f", 0.3096, 0, 0], ["Sc", "24g", 0.5564, 0.25, 0.25], ["Ru", "16e", 0.8927, 0.8927, 0.8927], ["Al", "16e", 0.3301, 0.3301, 0.3301]], "relaxed_in": "r²SCAN", "starting_structure": "a calculated one from the Alexandria database"}, "values": {"mean_charges_e": {"Sc": 1.18, "Ru": -2.89, "Al": -1.72}, "charges_of_unlike_sites_e": {"Sc1": 1.3, "Sc2": 0.98, "Sc3": 1.29}, "mean_basin_volumes_Å3": {"Sc": 14.7, "Ru": 34.2, "Al": 30.2}, "electrons_outside_the_atoms_per_formula_unit": 0.09}, "ground_state": {"method": "r²SCAN", "program": "dft", "energy_above_hull_meV_per_atom": 28, "magnetic_order": "none"}, "notes_on_the_results": {"notes": ["The density has maxima away from the nuclei, whose 0.09 electrons per formula unit belong to no atom.", "Those maxima are faint: on the way to a nearby nucleus the density falls by at most 0.41%. The charges of a formula unit's atoms add up to the electrons outside the atoms, and so depend on them too.", "A run by PAW on the same build, with a cutoff of 700 eV, has 0.09 electrons per formula unit outside the atoms, and the same charges within 0.01 e."]}, "run_times": {"this_property": ["r²SCAN single point with Bader charges (24 atoms, 6×6×6 k-mesh): 49 s on 16 vCPUs (Intel Xeon).", "r²SCAN all-electron LAPW single point with Bader charges (24 atoms, 6×6×6 k-mesh): 4.9 min on 4 vCPUs (Intel Xeon).", "r²SCAN single point with Bader charges (24 atoms, 6×6×6 k-mesh, 700 eV cutoff): 5.7 min on 4 vCPUs (Intel Xeon).", "Together these used 55 vCPU-minutes."]}}